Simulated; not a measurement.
{"formula": "Ta4Nb5W", "space_group": "P4/mmm", "property": "relaxed structure and formation energy", "method": {"name": "r²SCAN", "program": "dft", "known_error": "On alloys and other crystals with few anions or none in our tests, it missed measured formation enthalpies by 0.05 eV per atom and volumes by 1.5% on average. Its competing phases and elements may have used any of our builds. Put on one zero, their energies agreed within 0.13 meV per atom in nine of ten, but about one magnetic run in fifty ended in another state."}, "notes": ["A learned potential took the relaxation's first steps, and DFT finished it. No distortion of lower symmetry was looked for, except any that an order of spins or orbitals brings, so the crystal may be unstable against one.", "The values with spin–orbit coupling rest on a further run, with no atom moved. All the others leave it out.", "The hull is built from a list of measured and predicted phases of these elements, in the same method. Most of those were relaxed by a learned potential and then loosely by DFT, which in a few left the potential's cell as it was.", "In our tests the cohesive energies of 22 transition metals missed by 0.4 eV per atom on average, and a compound carries its elements' errors in proportion.", "The states at the Fermi level are averaged over about 0.1 eV.", "A label such as Ta1 counts that element's sites, in the structure's order.", "The formation energy is relative to bcc Ta, bcc Nb and bcc W.", "Our list of phases has no other structure of this formula, so none was compared."], "values": {"formation_energy_eV_per_atom": 0.0, "energy_above_hull_meV_per_atom": 27, "cohesive_energy_eV_per_atom": 7.2, "band_gap_eV": 0.0, "states_at_fermi_level_per_eV_per_atom": 1.24, "unenhanced_sommerfeld_coefficient_mJ_per_K2_per_mol_of_atoms": 2.93, "density_g_per_cm3": 12.81, "volume_Å3_per_atom": 17.79, "magnetic_order": "none", "formation_energy_with_spin_orbit_eV_per_atom": 0.001, "band_gap_with_spin_orbit_eV": 0.0, "states_at_fermi_level_with_spin_orbit_per_eV_per_atom": 1.24, "dimensions_of_bonding": 3, "is_polar": false, "nearest_neighbours_Å": {"Nb–W": 2.81, "Ta–Nb": 2.85}, "neighbours": {"Ta1": "8 Nb (4 at 2.85 and 4 at 2.86 Å) and 6 Ta (4 at 3.28, 1 at 3.31 and 1 at 3.33 Å)", "Ta2": "8 Nb (4 at 2.85 and 4 at 2.87 Å), 1 W at 3.27 Å and 5 Ta (4 at 3.28 and 1 at 3.31 Å)", "Nb1": "8 Ta at 2.86 Å and 6 Nb (4 at 3.28 and 2 at 3.33 Å)", "Nb2": "8 Ta at 2.85 Å and 6 Nb (4 at 3.28, 1 at 3.33 and 1 at 3.35 Å)", "Nb3": "4 W at 2.81 Å, 4 Ta at 2.87 Å and 6 Nb (1 at 3.15, 4 at 3.28 and 1 at 3.35 Å)", "W": "8 Nb at 2.81 Å, 2 Ta at 3.27 Å and 4 W at 3.28 Å"}, "lowest_mixture_of_other_formulas": [{"formula": "Ta3Nb13", "space_group": "Amm2", "share_of_atoms": 0.5, "formation_energy_eV_per_atom": -0.003, "structure_is_from": "Alexandria"}, {"formula": "Ta3W", "space_group": "Immm", "share_of_atoms": 0.4, "formation_energy_eV_per_atom": -0.064, "structure_is_from": "Alexandria"}, {"formula": "TaNb15", "space_group": "Cmmm", "share_of_atoms": 0.1, "formation_energy_eV_per_atom": -0.001, "structure_is_by_analogy": true}], "energy_above_that_mixture_meV_per_atom": 27}, "structure": {"cell": {"a": 3.284, "c": 16.495}, "sites": [["Ta", "2g", 0, 0, 0.101], ["Ta", "2g", 0, 0, 0.3019], ["Nb", "1c", 0.5, 0.5, 0], ["Nb", "2h", 0.5, 0.5, 0.2017], ["Nb", "2h", 0.5, 0.5, 0.4045], ["W", "1b", 0, 0, 0.5]], "relaxed_in": "r²SCAN", "before_relaxation": {"source": "a calculated one from the Alexandria database", "space_group": "P4/mmm", "cell": {"a": 3.289, "c": 16.611}, "sites": [["Ta", "2g", 0, 0, 0.101], ["Ta", "2g", 0, 0, 0.3022], ["Nb", "1c", 0.5, 0.5, 0], ["Nb", "2h", 0.5, 0.5, 0.2018], ["Nb", "2h", 0.5, 0.5, 0.4041], ["W", "1b", 0, 0, 0.5]]}}, "notes_on_the_results": {"notes": ["The relaxed crystal is itself among the listed phases, one from Alexandria.", "No lower state came from starting with parallel or opposed spins. The first, coarse run had moments, which died in the relaxation."]}, "run_times": {"relaxation_and_ground_state": ["The learned potential PET-MAD, first guess at the structure, which DFT may not use (10 atoms): 13 s on 4 vCPUs (AMD EPYC).", "r²SCAN single point, 16 runs (10 atoms): from 10 s (256 k-points, light settings) to 22 s (256 k-points, spin-polarised, light settings) on 4 vCPUs (AMD EPYC), summing to 4.8 min.", "r²SCAN single point, 4 runs (20 atoms, 128 k-points, spin-polarised, light settings): 14 to 22 s each on 16 vCPUs (AMD EPYC), summing to 65 s.", "r²SCAN relaxation, 2 runs (10 atoms): 10 s (484 k-points, 4 steps) and 12 s (256 k-points, spin-polarised, 5 steps) on 16 vCPUs (AMD EPYC).", "r²SCAN single point with band energies (10 atoms, 288 k-points, bands at 141 k-points): 9 s on 16 vCPUs (AMD EPYC).", "r²SCAN single point with density of states (10 atoms, 98 k-points, 784-point k-mesh for the density of states): 20 s on 4 vCPUs (AMD EPYC).", "r²SCAN+SOC single point with density of states (10 atoms, 98 k-points, 784-point k-mesh for the density of states): 16 s on 16 vCPUs (AMD EPYC).", "Together these used 51 vCPU-minutes."]}}